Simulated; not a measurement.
{"formula": "Sr2Rh3AuBi4", "space_group": "P-4m2", "property": "relaxed structure and formation energy", "method": {"name": "r²SCAN+rVV10", "program": "dft"}, "notes": ["A learned potential took the relaxation's first steps, and DFT finished it. No distortion of lower symmetry was looked for, except any that an order of spins or orbitals brings, so the crystal may be unstable against one.", "The hull is built from a list of measured and predicted phases of these elements, in the same method. Most of those were relaxed by a learned potential and then loosely by DFT, which in a few left the potential's cell as it was.", "In our tests the cohesive energies of 22 transition metals missed by 0.4 eV per atom on average, and a compound carries its elements' errors in proportion.", "Without spin–orbit coupling, which lowers free atoms of Tl, Pb, Bi and Po, the cohesive energy is too high.", "The states at the Fermi level are averaged over about 0.1 eV.", "A label such as Rh1 counts that element's sites, in the structure's order.", "The formation energy is relative to fcc Sr (ferromagnetic in r²SCAN+rVV10, unlike the real metal; the moments lower that metal by about 8 meV per Sr atom), fcc Rh, fcc Au and rhombohedral Bi.", "Our list of phases has no other structure of this formula, so none was compared."], "structure": {"cell": {"a": 4.836, "c": 10.541}, "sites": [["Sr", "2g", 0, 0.5, 0.2447], ["Rh", "1a", 0, 0, 0], ["Rh", "2g", 0, 0.5, 0.617], ["Au", "1b", 0.5, 0.5, 0], ["Bi", "1c", 0.5, 0.5, 0.5], ["Bi", "1d", 0, 0, 0.5], ["Bi", "2g", 0, 0.5, 0.8676]], "relaxed_in": "r²SCAN+rVV10", "before_relaxation": {"source": "a calculated one from the Alexandria database", "space_group": "P-4m2", "cell": {"a": 4.879, "c": 10.793}, "sites": [["Sr", "2g", 0, 0.5, 0.2422], ["Rh", "1a", 0, 0, 0], ["Rh", "2g", 0, 0.5, 0.6197], ["Au", "1b", 0.5, 0.5, 0], ["Bi", "1c", 0.5, 0.5, 0.5], ["Bi", "1d", 0, 0, 0.5], ["Bi", "2g", 0, 0.5, 0.8674]]}}, "values": {"formation_energy_eV_per_atom": -0.444, "energy_above_hull_meV_per_atom": 92, "cohesive_energy_eV_per_atom": 3.98, "band_gap_eV": 0.0, "states_at_fermi_level_per_eV_per_atom": 0.59, "unenhanced_sommerfeld_coefficient_mJ_per_K2_per_mol_of_atoms": 1.4, "density_g_per_cm3": 10.22, "volume_Å3_per_atom": 24.65, "magnetic_order": "none", "formation_energy_with_spin_orbit_eV_per_atom": -0.395, "band_gap_with_spin_orbit_eV": 0.0, "states_at_fermi_level_with_spin_orbit_per_eV_per_atom": 0.6, "dimensions_of_bonding": 3, "is_polar": false, "nearest_neighbours_Å": {"Rh–Bi": 2.64, "Au–Bi": 2.79, "Sr–Rh": 3.54}, "neighbours": {"Sr": "7 Rh (2 at 3.54, 4 at 3.72 and 1 at 3.92 Å), 2 Au at 3.54 Å and 8 Bi at 3.62 Å [1 more Bi at 3.98 Å]", "Rh1": "4 Bi at 2.79 Å, 4 Au at 3.42 Å and 4 Sr at 3.54 Å", "Rh2": "5 Bi (1 at 2.64 and 4 at 2.71 Å) and 5 Sr (4 at 3.72 and 1 at 3.92 Å)", "Au": "4 Bi at 2.79 Å, 4 Rh at 3.42 Å and 4 Sr at 3.54 Å", "Bi1 and Bi2": "4 Rh at 2.71 Å, 4 Bi at 3.42 Å and 4 Sr at 3.62 Å", "Bi3": "3 Rh (1 at 2.64 and 2 at 2.79 Å), 2 Au at 2.79 Å and 4 Sr at 3.62 Å [1 more Sr at 3.98 Å]"}, "lowest_mixture_of_other_formulas": [{"formula": "RhBi", "space_group": "P6_3/mmc", "share_of_atoms": 0.45, "formation_energy_eV_per_atom": -0.202, "structure_is_from": "the Materials Project"}, {"formula": "SrAuBi", "space_group": "P6_3/mmc", "share_of_atoms": 0.3, "formation_energy_eV_per_atom": -0.83}, {"formula": "Sr4Bi3", "space_group": "Pbam", "share_of_atoms": 0.175, "formation_energy_eV_per_atom": -1.121, "structure_is_by_analogy": true}, {"formula": "Rh", "share_of_atoms": 0.075}], "energy_above_that_mixture_meV_per_atom": 92}, "notes_on_the_results": {"notes": ["The values with spin–orbit coupling rest on a further run, with no atom moved. All the others leave it out. In our tests on four compounds of Pb, formation energies lay 0.12 eV per atom below measured enthalpies on average without the coupling, and 0.03 below with it. The coupling's change in the states at the Fermi level is only rough, above all near a band's edge, since its tetrahedra aren't corrected for the bands' curvature.", "The Sr₄Bi₃ in the mixture lies 22 meV per atom below a measured form, which is in space group I-43d (COD 4344124).", "No lower state came from starting with parallel or opposed spins."], "on_the_method": {"known_error": "On compounds with a large volume per atom in our tests, it missed measured formation enthalpies by 0.06 eV per atom and volumes by 1.7% on average. Its competing phases and elements may have used any of our builds. Put on one zero, their energies agreed within 0.13 meV per atom in nine of ten, but about one magnetic run in fifty ended in another state."}}, "run_times": {"relaxation_and_ground_state": ["The learned potential PET-MAD, first guess at the structure, which DFT may not use (10 atoms): 10 s on 4 vCPUs (AMD EPYC).", "r²SCAN+rVV10 single point, 8 runs (10 atoms): from 13 s (75 k-points, spin-polarised) to 36 s (128 k-points, spin-polarised, light settings) on 4 vCPUs, summing to 3.2 min.", "r²SCAN+rVV10 single point, 3 runs (20 atoms, 64 k-points, spin-polarised, light settings): 18 to 29 s each on 16 vCPUs, summing to 66 s.", "r²SCAN+rVV10 relaxation (10 atoms, 144 k-points, 6 steps): 21 s on 16 vCPUs (Intel Xeon).", "r²SCAN+rVV10 single point with band energies (10 atoms, 192 k-points, bands at 93 k-points): 9 s on 16 vCPUs (AMD EPYC).", "r²SCAN+rVV10 single point with density of states (10 atoms, 72 k-points, 576-point k-mesh for the density of states): 18 s on 16 vCPUs (Intel Xeon).", "r²SCAN+rVV10+SOC single point with density of states (10 atoms, 72 k-points, 576-point k-mesh for the density of states): 22 s on 16 vCPUs (AMD EPYC).", "Together these used 50 vCPU-minutes."]}}